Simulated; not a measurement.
{"formula": "SrSO4", "space_group": "Pnma", "property": "a calculation that gave no result", "of": {"calculation": "band gap's change with temperature"}, "method": {"name": "the non-adiabatic theory of Allen, Heine and Cardona, with r²SCAN's electrons and harmonic phonons from displaced atoms in a supercell", "program": "VASP 6.6.1, and our DFT code for the ground state and the response to a field"}, "notes": ["The remaining notes are on the crystal's structure and ground state.", "The gap in r²SCAN is typically 20 to 30% too narrow, by our tests."], "structure": {"cell": {"a": 8.361, "b": 5.353, "c": 6.883}, "sites": [["Sr", "4c", 0.1838, 0.25, 0.1572], ["S", "4c", 0.0629, 0.25, 0.6842], ["O", "4c", 0.1952, 0.25, 0.542], ["O", "4c", 0.4057, 0.25, 0.9095], ["O", "8d", 0.0781, 0.0249, 0.8104]], "relaxed_in": "r²SCAN", "starting_structure": "a measured one from the Crystallography Open Database"}, "ground_state": {"method": "r²SCAN", "program": "our DFT code", "energy_above_hull_meV_per_atom": 0, "magnetic_order": "none"}, "notes_on_the_results": {"notes": ["In r²SCAN it has an imaginary phonon, of 2i meV, at Γ, so there are no harmonic vibrations to average over. So soft a mode depends on the functional and the meshes, and needn't mean that the crystal distorts."]}, "run_times": {"this_calculation": ["Our DFT code, r²SCAN single point (24 atoms, 36 k-points): 10 s on 4 vCPUs (AMD EPYC).", "Our DFT code, r²SCAN DFPT permittivity and Born charges with their ground state (24 atoms, 36 k-points, further k-points of its own for the field's response): 15 s on 16 vCPUs (AMD EPYC).", "The learned potential PET-OMAD, relaxation, and quasi-harmonic phonons in supercells (24-atom unit cell): 6.2 min on 4 vCPUs (AMD EPYC).", "The learned potential PET-MAD, relaxation, and quasi-harmonic phonons in supercells (24-atom unit cell): 10 min on 4 vCPUs (AMD EPYC)."]}}